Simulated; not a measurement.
{"formula": "Zr6Pd7Al16", "space_group": "Fm-3m", "property": "electric field gradients and quadrupole couplings", "method": {"name": "r²SCAN", "program": "our DFT code", "known_error": "In our tests on 74 crystals, 83 quadrupole couplings of various elements lay typically 10% from the measured ones, and within 25% four times in five, though small ones can be far off."}, "notes": ["The gradients are for atoms at rest. Vzz is the tensor's principal value of largest size. A coupling is the size of eQVzz/h, for the isotope's tabulated quadrupole moment Q (Stone, IAEA, INDC(NDS)-0833, 2021). A site's number counts its element's sites in the structure's order."], "caution": "Some of these results are doubtful; see the notes after them.", "structure": {"cell": {"a": 12.369}, "sites": [["Zr", "24e", 0.3126, 0, 0], ["Pd", "4a", 0, 0, 0], ["Pd", "24d", 0, 0.25, 0.25], ["Al", "32f", 0.1203, 0.1203, 0.1203], ["Al", "32f", 0.3334, 0.3334, 0.3334]], "relaxed_in": "r²SCAN", "starting_structure": "a calculated one from the Materials Project"}, "values": {"sites": {"Zr": {"Vzz_1e21_V_per_m2": 4.06, "asymmetry": 0.0, "isotope": "91Zr", "quadrupole_coupling_size_MHz": 17.3, "highest_NQR_line_MHz": 5.19}, "Pd1": {"Vzz_1e21_V_per_m2": 0.0}, "Pd2": {"Vzz_1e21_V_per_m2": -6.69, "asymmetry": 0.52, "isotope": "105Pd", "quadrupole_coupling_size_MHz": 107, "highest_NQR_line_MHz": 30.6}, "Al1": {"Vzz_1e21_V_per_m2": -0.1, "asymmetry": 0.0, "Vzz_axis": "along ⟨111⟩ (towards a neighbouring Pd)", "isotope": "27Al", "quadrupole_coupling_size_MHz": 0.341, "highest_NQR_line_MHz": 0.102}, "Al2": {"Vzz_1e21_V_per_m2": 0.7, "asymmetry": 0.0, "Vzz_axis": "along ⟨111⟩", "isotope": "27Al", "quadrupole_coupling_size_MHz": 2.47, "highest_NQR_line_MHz": 0.741}}}, "ground_state": {"method": "r²SCAN", "program": "our DFT code", "energy_above_hull_meV_per_atom": 0, "magnetic_order": "none"}, "notes_on_the_results": {"notes": ["By Löwdin's projections, Al1's p orbital along the axis of Vzz holds 0.74 electrons, and the two across it 0.77 each on average; Al2's p orbital along the axis of Vzz holds 0.80 electrons, and the two across it 0.81 each on average. These counts move charge from anions to cations, so they compare only between sites with like neighbours, and to about 0.03 electron. In our tests an imbalance of under 0.2 electron followed the gradient poorly.", "The gradient at Pd2 is what is left of large parts that cancel. In our repeats of gradients over 0.3 × 10²¹ V/m² that passed our other checks, our DFT code's and VASP's sizes differed by over a quarter at 3 of 36 sites of Pd and 12 of 55 of Pt.", "At Zr and Pd2, a coarser mesh of k-points may change the gradient by up to a quarter, or by 0.04 × 10²¹ V/m² where it is small."]}, "run_times": {"this_property": ["Our DFT code, r²SCAN single point with electric field gradients (29 atoms, 6×6×6 k-mesh): 9 s on 16 vCPUs (AMD EPYC).", "Our DFT code, r²SCAN single point with electric field gradients (29 atoms, 5×5×5 k-mesh): 22 s on 4 vCPUs (Intel Xeon).", "Our DFT code, r²SCAN single point (29 atoms, 6×6×6 k-mesh): 11 s on 16 vCPUs (AMD EPYC).", "Together these used 6.8 vCPU-minutes."]}}